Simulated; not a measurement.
{"formula": "Ca4SnS5", "space_group": "I4", "property": "Seebeck coefficient against doping and temperature", "of": {"carriers": "electrons"}, "method": {"name": "Boltzmann equation at a constant relaxation time, on r²SCAN's bands with spin–orbit coupling", "program": "The DFT code and BoltzTraP2 26.3.1", "known_error": "In our only tests with gaps over 1 eV in r²SCAN, on three oxides and TiCoSb, whose gaps reach 2.2 eV, it fell short of all 14 measured coefficients, typically by a third."}, "notes": ["BoltzTraP2 interpolated the bands from 672 k-points that symmetry leaves distinct, and misses further points near the edges by about 2 meV.", "Each mass is that of one parabolic band with as many electrons and the same conductivity or Seebeck coefficient.", "The values without an axis are for grains of all orientations side by side.", "While one sign of carrier conducts, the coefficient depends on how the relaxation time changes with energy, and not on its length. The second set of values has scattering in proportion to the density of states, which in doped crystals missed measurements by more, nearly always falling short, and sometimes had the wrong sign.", "Doping only moves the Fermi level in the static crystal's bands, which is crude at 10²¹ per cm³. Phonon drag and polarons are left out, and whether the crystal can be so doped or so heated isn't calculated.", "The remaining notes are on the crystal's structure and ground state.", "The gap in r²SCAN is typically 20 to 30% too narrow, by our tests."], "caution": "Some of these results are doubtful; see the notes after them.", "structure": {"cell": {"a": 9.07, "c": 5.732}, "sites": [["Ca", "8c", 0.1027, 0.3002, 0], ["Sn", "2a", 0, 0, 0.4941], ["S", "2a", 0, 0, 0.0238], ["S", "8c", 0.1028, 0.3054, 0.4988]], "relaxed_in": "r²SCAN", "starting_structure": "a calculated one from the Alexandria database"}, "values": {"net_doping_per_cm3": [1e+18, 1e+19, 1e+20, 1e+21], "seebeck_coefficient_microvolt_per_K": {"300 K": [-512, -316, -140, -72], "600 K": [-617, -420, -233, -110], "900 K": [-688, -491, -299, -137]}, "seebeck_coefficient_with_scattering_by_density_of_states_microvolt_per_K": {"300 K": [-453, -261, -102, -10], "600 K": [-552, -355, -170, -53], "900 K": [-611, -414, -223, -83]}, "seebeck_coefficient_by_axis_microvolt_per_K": {"a": {"300 K": [-517, -321, -141, -32], "600 K": [-606, -408, -216, -68], "900 K": [-658, -460, -266, -102]}, "c": {"300 K": [-504, -309, -136, -112], "600 K": [-636, -440, -259, -144], "900 K": [-727, -530, -338, -162]}}, "conductivity_over_relaxation_time_1e18_per_ohm_m_s": {"300 K": [0.059, 0.59, 5.8, 60], "600 K": [0.058, 0.58, 5.8, 60], "900 K": [0.059, 0.59, 5.9, 59]}, "conductivity_over_relaxation_time_by_axis_1e18_per_ohm_m_s": {"a": {"300 K": [0.055, 0.55, 5.6, 44], "600 K": [0.054, 0.54, 5.4, 40], "900 K": [0.049, 0.49, 4.8, 37]}, "c": {"300 K": [0.067, 0.66, 6.3, 90], "600 K": [0.067, 0.67, 6.7, 100], "900 K": [0.078, 0.78, 8.0, 100]}}, "undoped_seebeck_coefficient_microvolt_per_K": {"900 K": 105}, "undoped_seebeck_coefficient_with_scattering_by_density_of_states_microvolt_per_K": {"900 K": -34}, "undoped_seebeck_coefficient_by_axis_microvolt_per_K": {"a": {"900 K": -1041}, "c": {"900 K": 509}}, "undoped_conductivity_over_relaxation_time_1e18_per_ohm_m_s": {"900 K": 0.0007}, "undoped_conductivity_over_relaxation_time_by_axis_1e18_per_ohm_m_s": {"a": {"900 K": 0.00027}, "c": {"900 K": 0.0016}}, "undoped_carriers_of_each_sign_per_cm3": {"900 K": 5400000000000000.0}, "fermi_level_above_the_conduction_band_bottom_eV": {"300 K": [-0.08, -0.02, 0.06, 0.27], "600 K": [-0.23, -0.11, 0.03, 0.26], "900 K": [-0.4, -0.22, -0.03, 0.23]}, "conductivity_mass_in_electron_masses": {"300 K": [0.48, 0.48, 0.48, 0.47], "600 K": [0.48, 0.48, 0.48, 0.47], "900 K": [0.48, 0.48, 0.48, 0.47]}, "seebeck_mass_in_electron_masses": {"300 K": [1.2, 1.2, 1.2, 2.5], "600 K": [1.3, 1.3, 1.4, 2.0], "900 K": [1.5, 1.5, 1.6, 1.8]}, "highest_power_factor_over_relaxation_time_1e10_W_per_m_K2_s": {"300 K": 31, "600 K": 73, "900 K": 110}, "doping_at_that_power_factor_per_cm3": {"300 K": 1e+21, "600 K": 1e+21, "900 K": 1e+21}, "seebeck_coefficient_at_that_power_factor_microvolt_per_K": {"300 K": -72, "600 K": -110, "900 K": -137}, "with_a_coefficient_of_at_least_100_microvolt_per_K": {"highest_power_factor_over_relaxation_time_1e10_W_per_m_K2_s": {"300 K": 11}, "doping_at_that_power_factor_per_cm3": {"300 K": 1e+20}, "seebeck_coefficient_at_that_power_factor_microvolt_per_K": {"300 K": -127}}, "gap_of_these_bands_eV": 1.69}, "ground_state": {"method": "r²SCAN", "program": "dft", "energy_above_hull_meV_per_atom": 32, "magnetic_order": "none"}, "notes_on_the_results": {"notes": ["The bands have a gap of 1.69 eV, against a gap of 1.69 eV without spin–orbit coupling.", "Within 0.3 eV of their bottom, the conduction bands have minima at the zone-boundary point k = (0.5, 0.5, 0) (2 valleys), at the zone-boundary point k = (1, 0, 0) (one valley, 0.02 eV higher) and at the zone-boundary point k = (0.5, 0, 0.5) (one valley, 0.28 eV higher). Here k is in the reciprocal axes of the conventional cell. Valleys with a barrier of under 15 meV between them count as one.", "The undoped values hang on the gap, and the coefficient above all on the assumption that electrons and holes have the same relaxation time. At 900 K the two sets disagree even in its sign, so the bands alone don't settle it. At 900 K they hold only for a perfect crystal, since a real one's defects can outnumber so few carriers. At 900 K the coefficient can be tens of μV/K off, since the sums count no state over 18 kT from the Fermi level. At 300 and 600 K the gap is too wide for the sums to give them.", "The highest power factor is sought among the dopings of 10¹⁷ to 10²¹ per cm³ that give the coefficient the carriers' own sign, and leave the Fermi level within 0.5 eV of the gap. At 300, 600 and 900 K it is still rising at one of those limits. At 300 K its coefficient is under 100 μV/K in size, so the carriers' own conduction of heat would leave a poor thermoelectric."]}, "run_times": {"this_property": ["r²SCAN+SOC single point with band energies, 4 runs (10 atoms, 45 k-points): from 23 s (bands at 28 k-points) to 90 s (bands at 257 k-points) on 16 vCPUs, summing to 3.5 min.", "BoltzTraP2, band interpolation and Boltzmann transport (10 atoms, 10 bands, 672 irreducible k-points): 22 s on 4 vCPUs (Intel Xeon).", "BoltzTraP2, band interpolation and search for valleys (10 atoms, 10 bands, 672 irreducible k-points): 23 s on 4 vCPUs (Intel Xeon).", "Together these used 60 vCPU-minutes."]}}